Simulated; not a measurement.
{"material": "amorphous Ta₀.₆Zr₀.₄O₂.₃ on GaN", "family": "amorphous insulators on GaN and silicon carbide", "design": {"channel": "GaN", "host": "Ta", "guest": "Zr", "share": 0.4, "nitrogen": 0}, "what": "band alignment of amorphous Ta₀.₆Zr₀.₄O₂.₃ on GaN(0001)", "method": "The line-up is the mean of 10 stacks in r²SCAN, and the insulator's edges are the median of 6 vibrating cells in dielectric-dependent PBE0. All were quenched with the learned potential PET-MAD. The channel's edges are HSE06's, with spin–orbit coupling. The code is our DFT code, but for the channel's lattice and spin–orbit shift and the permittivity, which are VASP's. The interfaces are abrupt, with no interlayer. A stack has a gap if r²SCAN gives it over 0.3 eV at its one k-point. The others are averaged in, and the barriers are unsound if they are the majority. The optical permittivity is from r²SCAN in VASP.", "check_against_measurements": {"summary": "Barriers for holes were compared with 18 photoemission values from three groups, mostly of simple oxides on GaN. A change of insulator within one group's values was 0.63 eV off, against 1.03 eV for predicting no change, but among the metal oxides alone it was hardly better than predicting no change. Barriers for electrons failed the same check (1.6 eV off, no better than no change), and oxynitrides, the interface's own dipole and the other properties are unchecked.", "properties": {"barrier for holes": {"bar": "missed, with an error in a change of 0.63 eV, where 0.5 was allowed and predicting no change gives 1.03", "least_change_taken_as_resolved": "0.65 eV"}}, "failed": {"barrier for electrons": "an error in a change of 1.63 eV, against a bar of 0.50 and 1.60 for predicting no change"}}, "known_limit": "Against 12 measured cases on GaN and SiC, ten of this method's conduction edges were within about 0.8 eV, as often high as low. MgO's was about 3 eV too low, and that of an oxide of Al and Ti 1.5 eV too high. So a change in the barrier for electrons between insulators was no better than predicting none.", "caveats": ["By our own rule, a cell is partly crystallised if its cations' strongest Bragg peak is over half a perfect crystal's. Glassy ones have 0.15 to 0.4 of it, and some lie between.", "The hybrid's gaps of these glasses can miss those of real films by about 2 eV either way. Silica's is 9.9 eV against a measured 8.9 (Afanas'ev and Stesmans, 2000), and MgO's barriers on GaN are 2.3 eV for holes and 0.1 for electrons, against a measured 1.2 and 2.8 (Supardan and colleagues, 2019)."], "against_photoemission": "This very pair wasn't compared. In the check's Ta₂O₅ on GaN, the insulator's conduction edge over the channel's valence edge is 0.78 eV above one group's measured value, and the barrier for holes is 0.44 eV above one group's measured value. This design may miss by another amount.", "percent_of_stacks_with_a_gap": 100.0, "channel_gap_ev": 3.154, "values": {"electron_barrier_ev": 1.299, "hole_barrier_ev": 1.033, "insulator_gap_ev": 5.486, "density_g_cm3": 6.409, "optical_permittivity": 4.076}, "standard_errors_of_sampling": {"electron_barrier_ev": 0.097, "hole_barrier_ev": 0.102, "insulator_gap_ev": 0.084, "density_g_cm3": 0.093, "optical_permittivity": 0.069}, "partly_crystallised_but_counted_with_the_rest": {"stacks": "0 of 10", "cells_of_the_glass": "0 of 6"}, "definitions": "The barrier for holes is the channel's valence edge less the insulator's, and that for electrons is the insulator's conduction edge less the channel's. By our own rule, the glass's valence edge passes over one filled level for every 20 anions, which in oxides usually puts it 0.2 to 0.7 eV under the highest, and with nitrogen can put it further. Its conduction edge passes over up to as many empty levels that are spread over fewer than ten atoms.", "run_times": ["r²SCAN and HSE06 on the channel's crystal in our DFT code (4 atoms): 11 s on 16 vCPUs (Intel Xeon).", "melt, quench and vibrations of the glass with PET-MAD, 6 runs (99 atoms): 1,758 to 2,033 s each on 4 vCPUs (AMD EPYC).", "r²SCAN relaxation of the glass in our DFT code, 6 runs (99 atoms): 160 to 727 s each on 16 vCPUs (AMD EPYC, Intel Xeon).", "levels of the glass in our DFT code, once with HSE06 and twice with dielectric-dependent PBE0, 6 runs (99 atoms): 276 to 419 s each on 16 vCPUs (AMD EPYC, Intel Xeon).", "melt and quench of the insulator on the channel with PET-MAD, 10 runs (276 atoms): 641 to 2,430 s each on 16 vCPUs (AMD EPYC, Intel Xeon).", "r²SCAN relaxation of the stack in our DFT code, 10 runs (366 atoms): 401 to 591 s each on 16 vCPUs (AMD EPYC, Intel Xeon)."]}